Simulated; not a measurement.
{"formula": "KNaEuTaO5", "space_group": "P4/nmm", "property": "Mössbauer parameters", "of": {"nucleus": "151Eu"}, "method": {"name": "r²SCAN", "program": "dft", "known_error": "In our tests its isomer shifts missed 26 measured ones by 1.3 mm/s on average, of a range of 14."}, "notes": ["The parameters are for atoms at rest. Velocities are for the γ ray of 21.54 keV. The coupling is eQVzz, for the ground level's tabulated quadrupole moment Q of +903 mb (Stone, IAEA, INDC(NDS)-0833, 2021).", "The isomer shift is against EuF₃, from the density at the nucleus by a straight line that is fitted to the measured shifts of 26 sites. It spreads the shifts of Eu(II) about half as widely again as they are measured. For Eu(III) it has held only in oxides and a fluoride. Beside Cl and Br, r²SCAN left that ion partly divalent, and its shift 4 mm/s too low. We haven't compared this nucleus's calculated couplings with measured ones.", "Spin–orbit coupling is left out, which can move the gradients at and beside Eu and Ta. In our tests it moved some heavy elements' by next to nothing, and Bi's in Bi₂Se₃ by over half.", "The gradients are those of the magnetic state, whose order, uneven filling of the orbitals or slight distortion can give a site a gradient or an asymmetry that the structure's symmetry forbids.", "The remaining notes are on the crystal's structure and ground state.", "r²SCAN puts Eu's filled 4f levels too high, which narrows the gap of a compound of divalent Eu or closes it, and its volume can be 5% too small. It also binds trivalent Eu too weakly, by about 0.6 eV for each Eu atom beyond its usual error, in our test against measurement.", "Beside the open 4f shell of trivalent Ce, Eu or Yb, the gap in r²SCAN usually opens at the 4f levels, and was 4 to 8 times too narrow in our tests on five oxides.", "r²SCAN can choose the wrong magnetic order, or give one to a crystal that really has none."], "caution": "The crystal's structure or ground state is in some doubt; see the notes after the results.", "values": {"sites": {"Eu": {"isomer_shift_mm_per_s": 0.3, "quadrupole_coupling_mm_per_s": null}}}, "structure": {"origin_choice": 2, "cell": {"a": 5.683, "c": 8.214}, "sites": [["K", "2a", 0.75, 0.25, 0], ["Na", "2c", 0.25, 0.25, 0.242], ["Eu", "2b", 0.75, 0.25, 0.5], ["Ta", "2c", 0.25, 0.25, 0.7404], ["O", "2c", 0.25, 0.25, 0.9649], ["O", "8j", 0.0185, 0.0185, 0.6693]], "relaxed_in": "r²SCAN", "starting_structure": "a measured one from the Crystallography Open Database"}, "ground_state": {"method": "r²SCAN", "program": "dft", "energy_above_hull_meV_per_atom": 0, "magnetic_order": "antiferromagnetic"}, "notes_on_the_results": {"notes": ["At Eu the calculation gives a quadrupole coupling eQVzz of +4.30 mm/s, from Vzz = +3.42 along c and η = 0, with Vzz in 10²¹ V/m².", "No quadrupole coupling is given as a value, since the f shell isn't half full, and this calculation can't be relied on for which of its orbitals are filled.", "No hyperfine field is given, since in our tests at Eu and Gd its contact part was 3 to 8 times the whole measured field.", "The remaining notes are on the crystal's structure and ground state.", "Its Eu has a moment of about 6 μB, which marks it as trivalent, or nearly so. The real trivalent ion has no moment in its ground state, since its orbital moment, which is left out here, cancels its spin. r²SCAN also puts its one empty majority-spin 4f level at or just above the Fermi level, which closes any real gap or makes it far too narrow."]}, "run_times": {"this_property": ["r²SCAN single point with electric field gradients (18 atoms, 150 k-points, spin-polarised): 2.5 min on 4 vCPUs (AMD EPYC)."]}}